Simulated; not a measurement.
{"formula": "CsCl2F", "space_group": "P4/mmm", "property": "refractive index and optical absorption", "method": {"name": "r²SCAN+rVV10 by independent particles, moved to HSE06's gap, without excitons, local fields, phonons or spin–orbit coupling", "program": "dft", "known_error": "In our tests on 54 crystals with direct gaps over 1.2 eV, it missed the refractive index measured below the gap by 3% on average, while Abbe numbers were about a quarter too high, and absorption near the edge was often only half the measured."}, "notes": ["Local fields, which are strong in a molecule or a molecular ion, would lower the index most along its bonds, and can halve the birefringence.", "The onsets rest on HSE06's gap, which is too narrow in such halides, and leave out excitons, which lower a real edge and so take back part of that error. In our tests on five, that gap lay from 1.5 eV under the measured edge of absorption to 0.3 above it.", "The remaining notes are on the crystal's structure and ground state.", "The gap of a halide in r²SCAN+rVV10 is typically 25 to 35% too narrow, by our tests."], "structure": {"cell": {"a": 4.143, "c": 6.868}, "sites": [["Cs", "1a", 0, 0, 0], ["Cl", "2h", 0.5, 0.5, 0.3489], ["F", "1c", 0.5, 0.5, 0]], "relaxed_in": "r²SCAN+rVV10", "starting_structure": "a calculated one, made by putting other elements into a structure from the Materials Project or the Crystallography Open Database and relaxing it with the learned potential PET-OMat"}, "values": {"refractive_index_at_long_wavelengths": 1.71, "electronic_permittivity": 3.0, "refractive_index_at_589_nm": 1.75, "refractive_index_at_589_nm_by_polarisation": {"across c": 1.51, "along c": 2.25}, "birefringence_at_long_wavelengths": 0.633, "birefringence_at_589_nm": 0.743, "abbe_number": 20, "onset_of_direct_absorption_at_1_per_μm_eV": 4.53, "onset_above_band_gap_eV": 0.43, "onset_of_direct_absorption_at_10_per_μm_eV": 4.6, "direct_absorption_at_589_nm_per_μm": 0, "efficiency_of_an_ideal_solar_cell_0.5_μm_thick_by_direct_absorption_percent": 0.0}, "ground_state": {"method": "r²SCAN+rVV10", "program": "dft", "energy_above_hull_meV_per_atom": 12, "magnetic_order": "none"}, "notes_on_the_results": {"notes": ["Every transition is moved up by 1.23 eV, which makes the least direct gap 4.15 eV, as in HSE06. The band gap in HSE06 is 4.10 eV, and without phonons nothing is absorbed between the two.", "The transition across r²SCAN+rVV10's least direct gap, at Z, is forbidden or nearly so: its Kane energy 2|p|²/m is under 0.01 eV. The first transition at that point whose mean Kane energy is 1 eV or more lies 0.40 eV higher.", "Direct absorption that is under 1 per μm, but can still matter in a thick piece, begins at the least direct gap of 4.15 eV.", "Some polarisation reaches 1 per μm at 4.52 eV, and at 5.29 eV all of them do, a spread of 0.77 eV. By axis, it is first reached at 5.29 eV across c and 4.52 eV along c.", "Up to 11 eV, the mean ε₂, smoothed by 0.1 eV, has peaks of 9.7 at 4.8 eV and 4.2 at 9.9 eV.", "The mean indices, the absorption, its onsets and the efficiency are from n and k averaged over the three principal polarisations, whose permittivities are the eigenvalues of the complex tensor. The electronic permittivity is the mean of those eigenvalues in the static limit, and so needn't be the mean index squared."]}, "run_times": {"this_property": ["HSE06 single point with band energies (4 atoms, 72 k-points, bands at 5 k-points): 8 s on 16 vCPUs (Intel Xeon).", "r²SCAN+rVV10 single point with independent-particle optics (4 atoms, 128 k-points, 37 bands, k·p interpolation between the k-points): 22 s on 4 vCPUs (Intel Xeon).", "r²SCAN+rVV10 single point with independent-particle optics (4 atoms, 128 k-points, 1 k-point for the optics, 10 empty bands): 10 s on 4 vCPUs (Intel Xeon).", "Together these used 4.3 vCPU-minutes."]}}